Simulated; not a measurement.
{"title": "HF breaking the last Si–Si back bond of (*Si)SiF₃, on Si₀.₅Ge₀.₅(100)-(2×1), with one H on each dimer atom (after 2 HF), at site 6", "sort": "cleavage of the last back bond", "process": "chemical etching, by neutral molecules or atoms in a vacuum, with no ions, light or solvent", "equation": "(*Si)SiF₃ + HF(g) → *SiH + SiF₄(g)", "notation": "A star marks an atom that is bound to the rest of the solid, a dot a dangling bond, and (g) one molecule or atom in the gas.", "surface": "Si₀.₅Ge₀.₅(100)-(2×1), with one H on each dimer atom. On the reacting Si atom, F took the place of H. The surface had already been through (*GeH)(*Si)₂SiF + HF(g) → (*Si)₂SiF₂ + *GeH₂. Then came (*Si)₂SiF₂ + HF(g) → (*Si)SiF₃ + *SiH. Each earlier step gave the lowest such product that a search found, whatever its barrier.", "molecules": ["HF, hydrogen fluoride"], "series": [{"series": "A molecule breaks one of a surface atom's bonds (the etchant: HF; the surface: Si₀.₅Ge₀.₅(100)-(2×1), with one H on each dimer atom; the site: 6; the bond: to *Si (a back bond); the atom's end groups: F₃; the atom's bonds to the solid: 1; the earlier steps: 2 × HF)", "what_changes": "the proton's relay", "here": "none"}, {"series": "A molecule breaks one of a surface atom's bonds (the etchant: HF; the proton's relay: none; the atom's end groups: F₃; the atom's bonds to the solid: 1; the earlier steps: 2 × HF; the kind of bond: one to the solid)", "what_changes": "the surface and its site", "here": "Si₀.₅Ge₀.₅(100)-(2×1), with one H on each dimer atom; site 6; (*Si)SiF₃; bond to *Si (a back bond)"}, {"series": "A molecule breaks one of a surface atom's bonds (the etchant: HF; the proton's relay: none; the surface: Si₀.₅Ge₀.₅(100)-(2×1), with one H on each dimer atom; the site: 6; the atom's end groups at first: F; the kind of bond: one to the solid; the earlier steps' gas: HF)", "what_changes": "the number of earlier steps on that atom, and where an atom has unlike bonds the one that breaks", "here": "2, (*Si)SiF₃, bond to *Si (a back bond)"}], "method": {"slab": "The slab was cut from the bulk crystal, with 7 atomic layers and an H-capped back. The lowest 2 layers and their H are held. For this record DFT relaxed all but the 32 held atoms of the slab's 84 (Ge₂₈Si₂₈H₂₅F₃), in a periodic cell of 11.07 by 11.07 Å at 90° (1.22 nm²) that is 25 Å high. The cell's sides and the held atoms' places were set beforehand, with our DFT code, another plane-wave PAW code.", "dft": "Plane-wave PAW DFT in VASP 6.6.1, with a cutoff of 500 eV, a 2×2 mesh of k-points shifted from Γ by 0.5 and 0.5 of a step, Gaussian smearing of 0.01 eV and a dipole correction. Each gas is one molecule in a box, at the same cutoff. The PAW datasets are VASP's F_GW_new, Ge_GW, H_GW and Si, whose projectors are applied in real space on slabs. Structures were converged on r²SCAN+rVV10's own forces, to 0.03 eV/Å unless a doubt says otherwise, by our optimiser, in which a learned potential only chooses the next point. Each energy is then a single point from a fresh start, with its total moment held at a whole number. Where a closed shell on a slab had orbitals that polarise easily, or a narrow gap, a start with opposed moments was tried too, and a triplet if that won, if the gap was narrow or, in r²SCAN+rVV10, if one atom had filled and empty levels close together. A molecule with a small gap was tried at other total moments. Other methods began from r²SCAN+rVV10's moments, and on a slab kept an open shell's total. The lowest state is given, and that search can miss a lower one. The values in HSE06-D3(BJ), rev-vdW-DF2 and RPBE are such single points on r²SCAN+rVV10's structures, and not those methods' own minima or saddles. RPBE has no dispersion term, so can put a state that dispersion binds, as it does a large adsorbed molecule, far too high. Short launches in RPBE start each run, seed its spins, and print the charges of r²SCAN+rVV10's orbitals, which they then hold still. Their energies and forces, of which VASP can warn, aren't used. HSE06's exact exchange is on VASP's coarser grid (PRECFOCK = Fast), which by an estimate puts about 1% of such cases off by 0.02 to 0.05 eV, or over 10% of a small value.", "search": "Paths were searched with the potential PET-MAD (PET-MAD-S 1.6, learned from r²SCAN without spin), with D3(BJ) added. From 1 choice of reacting atoms it relaxed 105 poses with the bonds half made, tried to climb from 11 of them to saddles, and drove the bonds from 10 other starts, and found 21 paths, repeats included. 6 of the lowest paths were then tried in DFT. The record gives one that runs downhill from the gas if there is one, and otherwise the lowest, preferring those without side reactions. Each saddle has a negative curvature in DFT, and was followed down on both sides. A lower path, or another reaction altogether, may exist. Any barrier between the gas and the path's start wasn't searched for in DFT. Beside those counts, a second search from 32 new starts, with another learned potential, offered DFT two further paths. The path that is given came from it. The lowest product was also sought by a second search, from new starts.", "clusters": "A value “on a cluster” is the slab's in HSE06-D3(BJ), plus the named method's less HSE06-D3(BJ)'s on H10F4Ge3Si2, which is cut from each structure around the reacting atoms, with H on its 8 cut bonds. A gas is its own cluster. Those runs are PySCF's, all-electron and scalar-relativistic (X2C), with density fitting and no counterpoise correction. The functionals are in x2c-TZVPPall with added diffuse functions, and the VV10 and rVV10 terms are evaluated on densities that were converged without them. CCSD(T) is on restricted Hartree–Fock orbitals in x2c-TZVPPall, with a frozen core, and without the empty natural orbitals that MP2 and HSE06 hardly fill. MP2 adds those orbitals and the step to x2c-QZVPPall with diffuse functions, without extrapolating. Whatever the cluster leaves out, such as most of a molecule's binding by dispersion, stays the hybrid's. As a test of the cut, the change from r²SCAN+rVV10 to HSE06-D3(BJ) in the barrier differs by 0.05 eV between cluster and slab, or 4% of that value. In six steps of deposition, ωB97M-V's values on a cluster lay a mean 0.07 eV (6%) from its values on the whole slab in our DFT code, mostly binding more, and 0.19 eV (25%) for one adsorption.", "zero_point_terms": "They are harmonic, from the vibrations of 11 atoms at and around the reacting bonds, with all the others held. DFT's are from central differences of 0.03 Å, which soften the turning of an X–H, so that a free H₂'s or HF's reads up to about 200i cm⁻¹. "}, "known_errors": ["Where 17 saddles from the same search were set against experiments, mostly for small molecules on silicon and metals, r²SCAN+rVV10's energy from the gas was off by 0.38 eV on average (70% of their mean size), and too low in 16. Against seven measured activation energies of eliminations from silanes, halodisilanes and germanes in the gas, r²SCAN+rVV10 with zero-point terms was off by 0.18 eV on average (8%), and missed our mark on the changes between like reactions (0.28 eV off, or about 100% of their mean size). On those molecules ωB97M-V (7%) and CCSD(T) (5%) met our marks. The highest step of one atom's removal didn't predict the measured activation energies of eight whole etches of Si and SiO₂, and missed our mark. Three of those, all by halogens or their atoms, had a stage for which no path to a stable product was found, and the other five were off by 0.8 eV on average (about 80%). These checks, and any counts of repeated searches, are from calculations in our DFT code, another code. The quickest 26 of 28 steps that were searched afresh in both codes had the same sort of outcome, though in one a search found only a part of the path. Their r²SCAN+rVV10 barriers and other energies differed by a mean 0.018 eV (under 2%), and by at most 0.05 eV but for two reaction energies (0.13 and 0.28 eV), whose searches probably found different products. The other 2 weren't compared.", "In a random 44 steps with a whole barrier, a harder search from another seed moved that by a mean 0.04 eV (3%), and lowered no highest saddle by over 0.05 eV, but in two it found only a barrier 0.3 or 0.5 eV (5 or 48%) higher. Of eight with a partial or stray path, it lowered one by 1.05 eV (75% of those barriers' mean). Of 11 with no barrier, it gave a saddle in one. ", "Energies are electronic ones, extrapolated to no smearing, with no zero-point, thermal or entropy terms and no spin–orbit coupling. They hold for this slab and coverage, and the slab's size wasn't varied for this case.", "A surface that earlier steps prepared may not be in its lowest form. ", "The earlier steps leave the group in a pit, where its neighbours' new atoms can press on it, and its leaving relieves that strain. "], "doubts": ["The alloy is one random arrangement, with each layer half Ge and every dimer Si–Ge, whereas Ge gathers at a real face."], "reacting_bonds": {"mechanism_searched": "The reacting Si atom gains F, and the Si atom from which it parts gains H.", "site_and_mechanism": "directly", "bonds_to_form": ["Si55–F85", "Si47–H86"], "bonds_to_break": ["F85–H86", "Si55–Si47"]}, "outcome": "One saddle was found on the path.", "values": [{"quantity": "barrier", "definition": "The energy of the saddle less that of the adsorbed complex. The path itself starts 0.11 eV above the latter, and no barrier between those two was calculated.", "eV": {"r²SCAN+rVV10": 1.42, "CCSD(T) on a cluster": 1.78, "HSE06-D3(BJ)": 1.59, "rev-vdW-DF2": 1.4, "RPBE": 1.54, "ωB97M-V on a cluster": 1.63}, "agreement": "The slab's 3 methods with dispersion span 0.19 eV, or 13% of r²SCAN+rVV10's value.", "zero_point_term_to_add_eV": {"r²SCAN+rVV10": -0.13}}, {"quantity": "saddle's energy from the gas", "definition": "The energy of the saddle less that of the reactants apart. It's negative where the saddle lies below the gas's level.", "eV": {"r²SCAN+rVV10": 1.14, "CCSD(T) on a cluster": 1.57, "HSE06-D3(BJ)": 1.37, "rev-vdW-DF2": 1.16, "RPBE": 1.52, "ωB97M-V on a cluster": 1.41}, "agreement": "The slab's 3 methods with dispersion agree on the sign, and span 0.23 eV, or 20% of r²SCAN+rVV10's value. RPBE, without dispersion, has the same sign as r²SCAN+rVV10.", "zero_point_term_to_add_eV": {"r²SCAN+rVV10": -0.06}}, {"quantity": "reverse barrier", "definition": "The energy of the saddle less that of the path's end.", "eV": {"r²SCAN+rVV10": 2.87, "CCSD(T) on a cluster": 3.37, "HSE06-D3(BJ)": 2.91, "rev-vdW-DF2": 2.67, "RPBE": 3.08, "ωB97M-V on a cluster": 3.16}, "agreement": "The slab's 3 methods with dispersion span 0.24 eV, or 8% of r²SCAN+rVV10's value.", "zero_point_term_to_add_eV": {"r²SCAN+rVV10": -0.1}}, {"quantity": "adsorption energy", "definition": "The energy of the adsorbed complex less that of the reactants apart. It's negative where the gas binds, before it reacts. Only places near the reacting sites were searched.", "eV": {"r²SCAN+rVV10": -0.28, "CCSD(T) on a cluster": -0.21, "HSE06-D3(BJ)": -0.23, "rev-vdW-DF2": -0.23, "RPBE": -0.01, "ωB97M-V on a cluster": -0.22}, "agreement": "The slab's 3 methods with dispersion agree on the sign, and span 0.05 eV, or 18% of r²SCAN+rVV10's value.", "zero_point_term_to_add_eV": {"r²SCAN+rVV10": 0.06}}, {"quantity": "reaction energy", "definition": "The energy of the products apart less that of the reactants apart. It's negative where the step releases energy. The surface after was relaxed from this path's end, and may not be in its lowest form.", "eV": {"r²SCAN+rVV10": -1.43, "CCSD(T) on a cluster": -1.5, "HSE06-D3(BJ)": -1.21, "rev-vdW-DF2": -1.23, "RPBE": -1.73, "ωB97M-V on a cluster": -1.42}, "agreement": "The slab's 3 methods with dispersion agree on the sign, and span 0.22 eV, or 15% of r²SCAN+rVV10's value. RPBE, without dispersion, has the same sign as r²SCAN+rVV10.", "zero_point_term_to_add_eV": {"r²SCAN+rVV10": 0.02}}, {"quantity": "reaction energy before anything leaves", "definition": "The energy of the path's end less that of the reactants apart.", "eV": {"r²SCAN+rVV10": -1.73, "CCSD(T) on a cluster": -1.8, "HSE06-D3(BJ)": -1.54, "rev-vdW-DF2": -1.51, "RPBE": -1.55, "ωB97M-V on a cluster": -1.75}, "agreement": "The slab's 3 methods with dispersion agree on the sign, and span 0.22 eV, or 13% of r²SCAN+rVV10's value. RPBE, without dispersion, has the same sign as r²SCAN+rVV10.", "zero_point_term_to_add_eV": {"r²SCAN+rVV10": 0.04}}, {"quantity": "desorption energy of what leaves", "definition": "The energy of the products apart less that of the path's end. It includes the surface's relaxation afterwards, and no barrier to it was searched for.", "eV": {"r²SCAN+rVV10": 0.3, "CCSD(T) on a cluster": 0.3, "HSE06-D3(BJ)": 0.33, "rev-vdW-DF2": 0.27, "RPBE": -0.17, "ωB97M-V on a cluster": 0.33}, "agreement": "The slab's 3 methods with dispersion agree on the sign, and span 0.06 eV, or 20% of r²SCAN+rVV10's value. RPBE, without dispersion, has the opposite sign to r²SCAN+rVV10.", "zero_point_term_to_add_eV": {"r²SCAN+rVV10": -0.02}}], "rate_constants": {"about": "log₁₀ of rates in s⁻¹ over one saddle at one site, by harmonic transition-state theory. Each takes its method's energies, and r²SCAN+rVV10's quantum vibrations of the atoms that the zero-point terms cover, with those under 50 cm⁻¹ raised to that. The spread is that of the methods with dispersion. It isn't the whole error, since tunnelling, other paths, anharmonic motion and the other atoms' entropy are left out. None is given where a barrier is too low for the theory, or from a molecule that the method binds by under 3kT. They haven't been checked against measurements, and aren't rates of growth or etching.", "tables": [{"of": "From the gas over the saddle. It's for a free site and an ideal gas at 1 Torr, and holds while adsorbed molecules mostly desorb again. None is given where they would mostly fill the site.", "rates": [{"celsius": 25, "log10_per_second": {"r²SCAN+rVV10": -15.1, "CCSD(T) on a cluster": -22.4, "HSE06-D3(BJ)": -19.0, "rev-vdW-DF2": -15.6, "RPBE": -21.6, "ωB97M-V on a cluster": -19.7}, "spread_in_decades": 7.3}, {"celsius": 250, "log10_per_second": {"r²SCAN+rVV10": -7.4, "CCSD(T) on a cluster": -11.6, "HSE06-D3(BJ)": -9.6, "rev-vdW-DF2": -7.7, "RPBE": -11.2, "ωB97M-V on a cluster": -10.0}, "spread_in_decades": 4.2}, {"celsius": 600, "log10_per_second": {"r²SCAN+rVV10": -3.2, "CCSD(T) on a cluster": -5.7, "HSE06-D3(BJ)": -4.5, "rev-vdW-DF2": -3.4, "RPBE": -5.5, "ωB97M-V on a cluster": -4.8}, "spread_in_decades": 2.5}]}, {"of": "From the adsorbed complex over the saddle. The molecule can desorb instead, so this doesn't rank gases by how readily they react.", "rates": [{"celsius": 25, "log10_per_second": {"r²SCAN+rVV10": -9.6, "CCSD(T) on a cluster": -15.8, "HSE06-D3(BJ)": -12.6, "rev-vdW-DF2": -9.3, "RPBE": null, "ωB97M-V on a cluster": -13.2}, "spread_in_decades": 6.5}, {"celsius": 250, "log10_per_second": {"r²SCAN+rVV10": -0.3, "CCSD(T) on a cluster": -3.8, "HSE06-D3(BJ)": -2.0, "rev-vdW-DF2": -0.1, "RPBE": null, "ωB97M-V on a cluster": -2.3}, "spread_in_decades": 3.7}]}, {"of": "Backwards from the path's end over the saddle. The molecule can desorb instead, so this doesn't rank gases by how readily they react.", "rates": [{"celsius": 25, "log10_per_second": {"r²SCAN+rVV10": -34.9, "CCSD(T) on a cluster": -43.4, "HSE06-D3(BJ)": -35.6, "rev-vdW-DF2": -31.6, "RPBE": null, "ωB97M-V on a cluster": -39.8}, "spread_in_decades": 11.8}, {"celsius": 250, "log10_per_second": {"r²SCAN+rVV10": -14.7, "CCSD(T) on a cluster": -19.5, "HSE06-D3(BJ)": -15.1, "rev-vdW-DF2": -12.8, "RPBE": null, "ωB97M-V on a cluster": -17.5}, "spread_in_decades": 6.7}, {"celsius": 600, "log10_per_second": {"r²SCAN+rVV10": -3.9, "CCSD(T) on a cluster": -6.8, "HSE06-D3(BJ)": -4.1, "rev-vdW-DF2": -2.7, "RPBE": null, "ωB97M-V on a cluster": -5.6}, "spread_in_decades": 4.1}]}]}, "notes": ["A separate search over sites and conformers found no product of this equation alone that lies more than 0.05 eV below this path's."], "states": {"about": "All of these are r²SCAN+rVV10's, unless a key names another method. An atom's number is its place in the cell, and a bonded neighbour is any atom within about 1.3 times the sum of the covalent radii, which at a saddle can be a mere contact. Energies count from the surface before the step, with any arriving gas far away. An imaginary wavenumber is from DFT's curvature along a direction that the optimiser's model gave, so its size is roughly a lower limit. Stiff vibrations are the harmonic ones above 1300 cm⁻¹, of the atoms around the reacting bonds alone. A slab's gap and edges are those of the whole thin slab at its k-points, surface states and underside included, so they aren't the material's own. Those points omit Γ, so they can overstate even the slab's gap, and serve only to compare states. Where a molecule has no bound empty level, its LUMO is a state of its box. The dipole is the whole cell's, and is positive where its positive end is on top. Bader's charges are left out where their basins were doubtful, and on a slab with covalent bonds between like atoms, where their signs can mislead. Hirshfeld's are on another scale, and are usually several times smaller. ", "in_order": [{"state": "the surface before the step", "is": "a minimum", "lengths_Å": {"Si55–Si47": 2.33}, "stiff_vibrations_per_cm": [2102], "bonded_neighbours_Å": {"Si47": "Si55 2.33, Ge50 2.40, Ge39 2.41, Ge38 2.41", "Si55": "F81 1.58, F80 1.59, F83 1.59, Si47 2.33"}, "hirshfeld_charges_e": {"Si47": 0.01, "Si55": 0.45}, "gap_eV": {"r²SCAN+rVV10": 1.8, "HSE06-D3(BJ)": 2.2}, "band_edges_from_the_vacuum_eV": {"r²SCAN+rVV10": {"highest_filled": -5.35, "lowest_empty": -3.55}, "HSE06-D3(BJ)": {"highest_filled": -5.57, "lowest_empty": -3.37}}, "dipole_e_Å": -0.19}, {"state": "the arriving gas", "is": "a molecule of HF", "lengths_Å": {"F85–H86": 0.92}, "stiff_vibrations_per_cm": [4055], "bonded_neighbours_Å": {"F85": "H86 0.92", "H86": "F85 0.92"}, "hirshfeld_charges_e": {"F85": -0.22, "H86": 0.22}, "homo_lumo_gap_eV": {"r²SCAN+rVV10": 9.72, "HSE06-D3(BJ)": 10.73}}, {"state": "the adsorbed complex", "is": "a minimum off the path, the lowest that was found with the gas whole, which may lie at another site", "energy_eV": -0.28, "lengths_Å": {"F85–H86": 0.93, "H86–F81": 1.77, "F85–Ge56": 3.26}, "stiff_vibrations_per_cm": [2104, 3844], "bonded_neighbours_Å": {"Ge56": "H79 1.54, Si48 2.39, Si51 2.45, Ge41 2.44", "F81": "Si55 1.61", "F85": "H86 0.93", "H86": "F85 0.93"}, "hirshfeld_charges_e": {"Ge56": 0.07, "F81": -0.14, "F85": -0.2, "H86": 0.15}, "gap_eV": {"r²SCAN+rVV10": 1.8, "HSE06-D3(BJ)": 2.21}, "dipole_e_Å": -0.26}, {"state": "the path's start", "is": "a minimum", "energy_eV": -0.17, "lengths_Å": {"Si55–F85": 3.57, "Si47–H86": 4.73, "F85–H86": 0.93, "Si55–Si47": 2.33}}, {"state": "the saddle", "is": "a saddle", "energy_eV": 1.14, "lengths_Å": {"Si55–F85": 1.9, "Si47–H86": 1.84, "F85–H86": 1.18, "Si55–Si47": 2.54}, "angles_deg": {"H86–F85–Si55": 69, "Si47–Si55–F85": 82, "F85–H86–Si47": 156, "Si55–Si47–H86": 46}, "imaginary_wavenumber_per_cm": 989, "stiff_vibrations_per_cm": [1342, 2115], "bonded_neighbours_Å": {"Si47": "H86 1.84, Ge50 2.40, Ge39 2.42, Ge38 2.43, Si55 2.54", "Si55": "F81 1.58, F83 1.58, F80 1.62, F85 1.90, H86 1.84, Si47 2.54", "F85": "H86 1.18, Si55 1.90", "H86": "F85 1.18, Si55 1.84, Si47 1.84"}, "hirshfeld_charges_e": {"Si47": 0.01, "Si55": 0.5, "F85": -0.11, "H86": 0.05}, "gap_eV": {"r²SCAN+rVV10": 1.79, "HSE06-D3(BJ)": 2.19}, "dipole_e_Å": -0.27}, {"state": "the path's end", "is": "a minimum", "energy_eV": -1.73, "lengths_Å": {"Si55–F85": 1.56, "Si47–H86": 1.49, "F85–H86": 2.8, "Si55–Si47": 4.07}, "stiff_vibrations_per_cm": [2096, 2187], "bonded_neighbours_Å": {"Si47": "H86 1.49, Ge50 2.38, Ge38 2.38, Ge39 2.40", "Si55": "F81 1.56, F85 1.56, F83 1.56, F80 1.56", "F85": "Si55 1.56", "H86": "Si47 1.49"}, "hirshfeld_charges_e": {"Si47": 0.06, "Si55": 0.68, "F85": -0.16, "H86": -0.08}, "gap_eV": {"r²SCAN+rVV10": 1.82, "HSE06-D3(BJ)": 2.23}, "dipole_e_Å": 0.0}, {"state": "the surface after the step", "is": "a minimum", "lengths_Å": {"Si47–H86": 1.49}, "stiff_vibrations_per_cm": [2091, 2190], "bonded_neighbours_Å": {"Si47": "H86 1.49, Ge50 2.38, Ge38 2.38, Ge39 2.40", "H86": "Si47 1.49"}, "hirshfeld_charges_e": {"Si47": 0.07, "H86": -0.07}, "gap_eV": {"r²SCAN+rVV10": 1.82, "HSE06-D3(BJ)": 2.23}, "band_edges_from_the_vacuum_eV": {"r²SCAN+rVV10": {"highest_filled": -5.07, "lowest_empty": -3.25}, "HSE06-D3(BJ)": {"highest_filled": -5.29, "lowest_empty": -3.06}}, "dipole_e_Å": 0.01}, {"state": "the leaving gas", "is": "a molecule of SiF₄", "lengths_Å": {"Si55–F85": 1.56}, "bonded_neighbours_Å": {"Si55": "F83 1.56, F81 1.56, F80 1.56, F85 1.56", "F85": "Si55 1.56"}, "hirshfeld_charges_e": {"Si55": 0.7, "F85": -0.17}, "homo_lumo_gap_eV": {"r²SCAN+rVV10": 10.5, "HSE06-D3(BJ)": 11.51}}]}, "structures": {"about": "Positions in Å of the reacting groups and the atoms that hold them, with the vacuum along +z. The minima and saddles are r²SCAN+rVV10's. The slab is periodic in its plane, so two bonded atoms may be printed a cell apart.", "the path's start": "Ge38 11.12 8.41 12.53; Ge39 8.28 11.06 12.63; Si47 9.60 9.59 14.00; Ge50 8.69 7.65 15.10; Si55 9.85 10.60 16.08; F80 8.36 10.86 16.58; F81 10.53 9.63 17.13; F83 10.55 12.01 16.39; F85 12.96 11.44 17.61; H86 12.14 11.78 17.33", "the saddle": "Ge38 11.11 8.38 12.53; Ge39 8.30 11.07 12.64; Si47 9.58 9.55 14.02; Ge50 8.69 7.62 15.13; Si55 9.84 10.62 16.31; F80 8.26 10.93 16.16; F81 9.80 9.78 17.65; F83 10.38 12.09 16.53; F85 11.63 10.01 16.09; H86 11.03 9.94 15.08", "the path's end": "Ge38 11.08 8.36 12.45; Ge39 8.31 11.05 12.63; Si47 9.65 9.55 13.93; Ge50 8.73 7.71 15.14; Si55 9.65 11.25 17.62; F80 8.35 11.06 16.78; F81 9.26 11.67 19.08; F83 10.55 12.36 16.99; F85 10.44 9.90 17.67; H86 10.46 10.32 14.91"}, "run_times": ["search for the lowest product with the learned potential PET-MAD and D3(BJ), 3 runs (82 to 86 atoms): 130 to 214 s each on 16 vCPUs (AMD EPYC).", "relaxations with the learned potential PET-MAD and D3(BJ) (84 atoms): 151 s on 8 vCPUs (AMD EPYC).", "search for the step's paths with the learned potential PET-MAD and D3(BJ) (86 atoms): 1,920 s on 16 vCPUs (AMD EPYC).", "starts for a second search with the learned potential PET-MAD and D3(BJ) (86 atoms): 429 s on 8 vCPUs (AMD EPYC).", "searches for saddles and their ends with a learned potential, and not DFT (86 atoms): 23 s on one shared H100.", "single points on a second search's paths with the learned potential PET-MAD and D3(BJ) (86 atoms): 99 s on 4 vCPUs (AMD EPYC).", "first guesses at the step's saddles with the learned potential PET-MAD and D3(BJ) (86 atoms): 264 s on 16 vCPUs (AMD EPYC).", "relaxations with a learned potential, and not DFT (81 atoms): 10 s on one shared H100.", "checks of the proposed structures with the learned potential PET-MAD and D3(BJ) (86 atoms): 32 s on 8 vCPUs (AMD EPYC).", "single points of a molecule or a capped cluster in HSE06-D3(BJ), ωB97M-V, r²SCAN+rVV10, in a triple-zeta basis, in PySCF, 4 runs (2 to 17 atoms): 10 to 146 s each on 8 vCPUs (AMD EPYC, Intel Xeon).", "CCSD(T) of a molecule or a capped cluster in a triple-zeta basis, with MP2 in a quadruple-zeta one, in PySCF (17 atoms): 2,406 s on 16 vCPUs (AMD EPYC).", "CCSD(T) of a molecule or a capped cluster in a triple-zeta basis, with MP2 in a quadruple-zeta one, in PySCF, 3 runs (2 to 14 atoms): 10 to 278 s each on 8 vCPUs (AMD EPYC, Intel Xeon).", "single points of a molecule or a capped cluster in HSE06-D3(BJ), ωB97M-V, r²SCAN+rVV10, in a triple-zeta basis, in PySCF, 3 runs (19 atoms): 170 to 268 s each on 16 vCPUs (AMD EPYC).", "CCSD(T) of a molecule or a capped cluster in a triple-zeta basis, with MP2 in a quadruple-zeta one, in PySCF, in which at least one calculation stopped for want of memory, 3 runs (19 atoms): 74 to 109 s each on 16 vCPUs (AMD EPYC).", "CCSD(T) of a molecule or a capped cluster in a triple-zeta basis, with MP2 in a quadruple-zeta one, in PySCF, 3 runs (19 atoms): 1,813 to 2,514 s each on 32 vCPUs (AMD EPYC, Intel Xeon)."]}